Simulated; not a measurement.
{"formula": "Na2Al2TeS3", "space_group": "C2", "property": "spin–orbit splittings at the band edges", "method": {"name": "r²SCAN with spin–orbit coupling", "program": "dft", "known_error": "In our tests on 11 semiconductors with no atom heavier than tellurium, r²SCAN's split-off energies were typically 5% under the measured ones (in Carrier and Wei, arXiv:cond-mat/0403409), while its gaps are usually too narrow, and its spin splittings have had only one test against measurement (Sakano et al., arXiv:1205.3005)."}, "notes": ["The bands, and so the gap, were made self-consistent with spin–orbit coupling, with no atom moved.", "Coordinates of k are in the reciprocal axes of the conventional cell.", "The remaining notes are on the crystal's structure and ground state.", "The gap in r²SCAN+rVV10 is typically 20 to 30% too narrow, by our tests."], "structure": {"cell": {"a": 11.027, "b": 6.356, "c": 6.619, "beta": 122.43}, "sites": [["Na", "4c", 0.1574, 0, 0.8857], ["Al", "4c", 0.1332, 0.4486, 0.3984], ["Te", "2a", 0, 0.6642, 0], ["S", "2b", 0, 0.2637, 0.5], ["S", "4c", 0.2471, 0.7035, 0.6754]], "relaxed_in": "r²SCAN+rVV10", "starting_structure": "a calculated one, made by putting other elements into a structure from the Materials Project or the Crystallography Open Database and relaxing it with the learned potential PET-OMat"}, "values": {"r²SCAN_gap_without_the_coupling_eV": 3.76, "r²SCAN_gap_with_the_coupling_eV": 3.67, "valence_top_at": "near k = (0.72, 0.02, −0.49)", "conduction_bottom_at": "Γ", "valence_spin_splitting_meV": 120, "valence_spin_splitting_coefficient_α_eV_Å": 0.41, "conduction_spin_splitting_meV": 0, "conduction_spin_splitting_coefficient_α_eV_Å": "under 0.05"}, "ground_state": {"method": "r²SCAN+rVV10", "program": "dft", "energy_above_hull_meV_per_atom": 17, "magnetic_order": "none"}, "notes_on_the_results": {"notes": ["Without the coupling, neither edge is a threefold level that lies clear of the other bands, so no split-off energy is given.", "Spins at the valence edge: the band's two branches lie 122 meV apart. The edge lies 0.185 Å⁻¹ from the zone-boundary point k = (1, 0, −0.5), where time reversal makes them meet, and 47 meV higher than the band there. Near that point they part by 2αk, with a linear coefficient α of 0.41 eV Å roughly along [3 0 2], 0.07 along [0 1 0], and next to nothing at right angles to both. The spins keep mostly to one axis, roughly along [0 0 1]. Their component along it makes up 98% of their squared length, with each direction of k weighted by its splitting squared. Rashba's pattern makes up 45% of the spins' squared length, with the same weights.", "Spins at the conduction edge: the band's two branches lie within 1 meV of each other. Near Γ they have no splitting that is linear in k, or one with a coefficient under 0.05 eV Å. The fit gives about 0.020, which is too small to be resolved here."]}, "run_times": {"this_property": ["r²SCAN single point, 2 runs (8 atoms): 11 s (48 k-points) and 23 s (200 k-points) on 4 vCPUs (Intel Xeon).", "r²SCAN single point with band energies, 3 runs (8 atoms, 48 k-points): from 14 s (bands at 20 k-points) to 29 s (bands at 107 k-points) on 4 vCPUs (Intel Xeon), summing to 58 s.", "r²SCAN+SOC single point with band energies (8 atoms, 48 k-points, with a search for the band edges over many further k-points): 12 s on 16 vCPUs (AMD EPYC).", "Together these used 9.3 vCPU-minutes."]}}